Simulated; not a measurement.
{"property": "capture of carriers at a defect's level", "host": "α-quartz SiO₂", "formula": "SiO2", "space_group": "P3_221", "defect": "Hf on a site of Si next to a vacancy of O", "symbol": "Hf_Si–v_O", "level": "(0/-1)", "series": ["Capture at the levels of Hf_Si–v_O in α-quartz SiO₂", "Capture at the (0/-1) level of Hf_Si in α-quartz SiO₂, alone and with a neighbouring defect", "Capture at the (0/-1) level of v_O in α-quartz SiO₂, alone and with a neighbouring defect"], "method": "Every value is calculated by DFT, and not measured, in our plane-wave PAW DFT code. Each is under its method's name: the screened hybrid HSE06; DD-r²SCAN, which is r²SCAN with a share of 1/ε∞ = 0.417 of unscreened exact exchange; the middle-range hybrid HISS; or plain r²SCAN, whose gap is too narrow. The cell has 144 sites, on r²SCAN's lattice, with one mean-value k-point and smooth cutoffs centred on 510 eV (HSE06 and HISS) and 540 eV (DD-r²SCAN and r²SCAN). Each charge's start came from a search of many sites, shapes and spins in r²SCAN and HSE06, on an earlier build. HSE06 relaxed those starts. To find two states that a downhill path joins, one charge's structure is then given the other charge and relaxed. Each method relaxed both states at those spins, and followed each along the line through the minima, with closed shells kept unpolarised. Lower electronic states were searched for at both minima's structures, and not at the other points. The points take a looser SCF tolerance than the default, which moved a test's energy by under 0.2 meV. Where the carrier leaves its orbital on the defect, the difference of the two curves is extended as a straight line. Levels have Kumagai and Oba's correction (Phys. Rev. B 89, 195205), and count from that method's own band edges. The ions beyond the cell are added, as a second vibration that a point charge displaces, to the relaxation energies, Huang–Rhys factors, light, barriers and cross-sections. Cross-sections follow Alkauskas, Yan and Van de Walle (Phys. Rev. B 90, 075202), on each method's anharmonic curves. All take HSE06's electron–phonon coupling with the bands within 26 meV of the edge, uncorrected for the cell's charge, and a point charge's Sommerfeld factor at HSE06's harmonic mean mass. That analysis is by our own code. There is no spin–orbit coupling, dispersion term, vibrational entropy or narrowing of the gap by vibrations.", "lab_check": {"result": "This kind missed most of the marks that were set before it was compared with measurements. Only its levels passed. The figures are HSE06's, mostly for Si, Ge and GaN, and no gate oxide or silicon nitride was checked.", "levels": "Passed in HSE06 and DD-r²SCAN, and missed in the other two. 55 of 57 were found, and missed by 0.13 eV on average (10% of the gap), and by up to 0.67. DD-r²SCAN's missed by 0.13, HISS's by 0.18 and r²SCAN's by 0.28. Differences within a host missed by 0.14 eV, which is 90% of their mean size, though those over 0.2 eV had the right sign in 93% of pairs. The only three in oxides (Ga₂O₃ and ZnO) were all about 0.4 eV too shallow (34 to 71% of their depth). HSE06's gaps of GaN and AlN are 8% too narrow, and the other hybrids' 5 to 16% too wide. Oxides' gaps may be further off.", "relaxation_energies": "Missed. 20 were too large by 0.17 eV on average (53% of the measured mean), as an offset and not a factor, and the other hybrids' were larger still. In GaN about 0.07 eV of that comes from how the measured ones are defined. Changes within a host were good to 28%, and those over 0.1 eV had the right sign in 96% of pairs. Ten phonon energies were 37% too low, largely as they leave out the ions beyond the cell.", "light": "Missed. All 16 energies were too low, by 0.45 eV on average (17%; DD-r²SCAN's missed by 12% and HISS's by 11%) and by up to 1.3 in ZnO, though changes over 0.2 eV within a host all had the right sign. Ten widths in GaN were within 11% on average, but their order was unreliable.", "cross_sections": "Missed badly. 30 of 44 got a value. The 16 that release under three times their relaxation energy were off by a median factor of 10, and by up to 10⁵. The other 14 were off by a median factor of about 6,000, and by up to 10¹⁰ or more, nearly all too low, as were all 7 at attractive centres.", "barriers": "Missed. The cross-sections' own had a value for only 11, which missed by 0.02 eV on average, or as much as their size. Of the 16 classical barriers on the curves, 8 were under 0.1 eV, and the rest were 0.12 to 2.3 eV. So a high barrier or a small cross-section here doesn't show that the real capture is slow."}, "known_error": "A random sample, of 69 levels of 25 defects, was repeated in HSE06 in a cell about twice as large, at one k-point. In gaps over 2 eV the levels moved by 0.3% of the gap on average, the relaxation energies by 1.5% of their mean and the barriers by 5% of theirs. In narrower gaps those were 1.3%, 7% and 27%, the last mostly in a few cases. Cross-sections typically moved under twofold, but at worst by over 10⁵ (in Ge). By the later, fuller set of those repeats, about one in nine distances between the minima, and one in seven Huang–Rhys factors, moved by 10% or more. Searching 26 crossings in all coordinates changed their barriers by about 20% of their mean, and lowered 5 by over 0.1 eV. In a small cell, VASP's HSE06 repeated 172 sums of the two relaxation energies to 0.3% of their mean in the wider gaps, and to 0.5% in the narrower. In one more it ended in another electronic state, and was 55% higher. A barrier that rests on an extended curve is rough. Searching 61 defects again, with three times the random moves, found a lower state at 7 of their 183 stable charges (4%).", "definitions": "Q is the mass-weighted distance along the straight line from the higher charge's minimum (x = 0) to the lower's (x = 1). A charge's relaxation energy is its energy at the other's structure above its own minimum. Its phonon energy is from the cell's curvature along Q about that minimum, and its Huang–Rhys factor counts the phonons in its relaxation. A barrier on the curves is the least classical energy at which the two states meet, with the carrier at its band's edge. Tunnelling or a crossing off the line can make a real activation energy far lower, and a repulsive centre's field adds to it. Marcus's is (released − λ)²/4λ, for the mean relaxation energy λ, where the two are within twofold. A capture is inverted if it releases more than the final charge's relaxation energy. Light's energies are vertical ones, between the level and that band's edge. They're given where they lie in the gap and both charges keep the carrier on the defect, and don't show that it glows. A width is at half height, for a Gaussian. It takes one vibration along the line for all those in the cell, and so is narrower than they would give wherever soft and stiff ones both take part. A cross-section is for direct capture by many phonons alone, into one final structure, and is the coefficient over √(3kT/m), with the density-of-states mass. It leaves out capture through excited or hydrogen-like states, other vibrations, Auger capture and light, so a real one can be far larger. The carrier is taken to be in its band, though many oxides trap holes by themselves. A host's atom between the sites, with an empty site beside it, has sometimes just swung aside by about 1 Å, with its bonds whole. A small v is a vacancy.", "notes_with_values_in_HSE06_unless_they_name_another_method": ["Some of these results are doubtful; see the notes after them."], "band_gap_eV": {"HSE06": 7.82, "DD-r²SCAN": 10.58, "HISS": 8.97, "r²SCAN": 6.61}, "level_above_valence_band_eV": {"HSE06": 7.07, "DD-r²SCAN": 8.79, "HISS": 7.84, "r²SCAN": 6.14}, "distance_between_the_minima_u½Å": {"HSE06": 2.25, "DD-r²SCAN": 2.34, "HISS": 2.3, "r²SCAN": 2.33}, "longest_move_of_an_atom_Å": {"HSE06": 0.19, "DD-r²SCAN": 0.2, "HISS": 0.19, "r²SCAN": 0.19}, "part_of_each_relaxation_energy_from_ions_beyond_the_cell_eV": 0.33, "states": [{"charge": 0, "net_spin_μB": 0, "structure_in_HSE06": "One Hf lies on a 4-fold site of Si, with 3 O at 1.90 to 1.92 Å. A 2-fold site of O is empty, 1.36 Å from the Hf.", "relaxation_energy_eV": {"HSE06": 1.05, "DD-r²SCAN": 1.1, "HISS": 1.09, "r²SCAN": 1.03}, "phonon_energy_meV": {"HSE06": 34, "DD-r²SCAN": 34, "HISS": 34, "r²SCAN": 32}, "Huang_Rhys_factor": {"HSE06": 24.0, "DD-r²SCAN": 25.0, "HISS": 25.0, "r²SCAN": 24.0}}, {"charge": -1, "net_spin_μB": 1, "structure_in_HSE06": "One Hf lies 0.33 Å from a 4-fold site of Si, with 3 O at 1.96 to 1.98 Å and 1 Si at 2.63 Å. A 2-fold site of O is empty, 1.30 Å from the Hf.", "relaxation_energy_eV": {"HSE06": 1.02, "DD-r²SCAN": 1.08, "HISS": 1.07, "r²SCAN": 0.97}, "phonon_energy_meV": {"HSE06": 35, "DD-r²SCAN": 35, "HISS": 35, "r²SCAN": 33}, "Huang_Rhys_factor": {"HSE06": 22.0, "DD-r²SCAN": 24.0, "HISS": 24.0, "r²SCAN": 22.0}}], "electron_capture": {"reaction": "Hf_Si–v_O(0) + e⁻ → Hf_Si–v_O(-1)", "centre": "neutral", "energy_released_eV": {"HSE06": 0.75, "DD-r²SCAN": 1.79, "HISS": 1.13, "r²SCAN": 0.47}, "barrier_rests_on_an_extended_curve_in": "DD-r²SCAN and HISS", "barrier_on_the_curves_eV": {"HSE06": 0.02, "HISS": 0.0, "r²SCAN": 0.07}, "Marcus's_barrier_eV": {"HSE06": 0.02, "DD-r²SCAN": 0.11, "HISS": 0.0, "r²SCAN": 0.07}, "emitted_light_eV": {"DD-r²SCAN": 0.71, "HISS": 0.06}, "absorbed_light_that_frees_the_carrier_eV": {"HSE06": 1.8, "DD-r²SCAN": 2.89, "HISS": 2.22, "r²SCAN": 1.5}, "direct_multiphonon_cross_section_at_300_K_cm²": {"HSE06": 4e-15, "DD-r²SCAN": 6.7e-16, "HISS": 7.2e-15, "r²SCAN": 7.4e-16}, "its_range_among_the_hybrids_in_decades": 1.0, "in_HSE06": {"coupling_eV_per_u½Å": 0.03, "coupling_taken_at": "Hf_Si–v_O(-1)", "Sommerfeld_factor_at_300_K": 1.0, "coefficient_at_300_K_cm³_per_s": 6.7e-08, "cross_section_cm²": {"150 K": 6.1e-15, "450 K": 3.1e-15}, "its_activation_energy_near_300_K_eV": -0.02}}, "hole_capture": {"reaction": "Hf_Si–v_O(-1) + h⁺ → Hf_Si–v_O(0)", "centre": "attractive", "energy_released_eV": {"HSE06": 7.07, "DD-r²SCAN": 8.79, "HISS": 7.84, "r²SCAN": 6.14}, "barrier_on_the_curves_eV": {"HSE06": "over 2.5", "DD-r²SCAN": "over 2.5", "HISS": "over 2.5", "r²SCAN": "over 2.5"}, "Marcus's_barrier_eV": {"HSE06": "over 2.5", "DD-r²SCAN": "over 2.5", "HISS": "over 2.5", "r²SCAN": "over 2.5"}, "emitted_light_eV": {"HSE06": 6.02, "DD-r²SCAN": 7.69, "HISS": 6.76, "r²SCAN": 5.11}, "its_width_at_0_K_eV": {"HSE06": 0.6, "DD-r²SCAN": 0.61, "HISS": 0.61, "r²SCAN": 0.6}, "absorbed_light_that_frees_the_carrier_eV": {"DD-r²SCAN": 9.87, "HISS": 8.91}, "doubts_on_the_cross_section": "In HSE06 the capture releases over three times its relaxation energy, where one vibration gives far too little, and other routes usually take over. An attractive centre often captures much faster through its hydrogen-like states.", "direct_multiphonon_cross_section_at_300_K_cm²": {"HSE06": "under 1e-24", "DD-r²SCAN": "under 1e-24", "HISS": "under 1e-24", "r²SCAN": "under 1e-24"}, "in_HSE06": {"coupling_eV_per_u½Å": 0.017, "coupling_taken_at": "Hf_Si–v_O(0)", "Sommerfeld_factor_at_300_K": 63.0}}, "agreement_between_methods": {"the_level_lies": {"in the gap's upper half": "HSE06, DD-r²SCAN, HISS and r²SCAN"}, "the_lower_barrier_on_the_curves_is": {"the electron's": "HSE06, DD-r²SCAN, HISS and r²SCAN"}, "the_electron's_capture_is": {"not inverted": "HSE06 and r²SCAN", "inverted": "DD-r²SCAN and HISS"}, "the_hole's_capture_is": {"inverted": "HSE06, DD-r²SCAN, HISS and r²SCAN"}, "range_of_λ_among_the_hybrids_as_percent_of_its_mean": 5}, "atoms_in_HSE06": {"orbital_that_takes_the_carrier": "By Löwdin's projections at x = 0.5 and one k-point, which can make like atoms differ, it has 67% on Hf1 (mostly d) and 13% on Si1 (mostly p), and 0% on the half of the atoms that is furthest from the defect.", "bonds_and_near_distances_that_change_most_Å_from_0_to_-1": ["Si1–Hf1 2.752 → 2.631", "O2–Hf1 1.904 → 1.978", "Hf1–O1 1.898 → 1.968", "O3–Hf1 1.919 → 1.965", "Si1–O4 1.639 → 1.681", "Si1–O5 1.642 → 1.679"], "shortest_distances_between_a_vacancy's_neighbours_Å": ["Si–Hf 2.75 → 2.63 (3.06 in the perfect crystal)"], "columns": "atom | place at x = 0, in Å from the defect's middle | move to x = 1, in Å | moments at x = 0 and 1, in μB | Bader charges likewise", "nearest_atoms": ["Hf1 | 0.27 -0.56 0.27 | -0.03 0.04 -0.02 | 0.00 0.57 | 2.52 2.15", "Si1 | -1.14 1.15 -1.36 | 0.07 -0.03 0.02 | 0.00 0.17 | 2.04 1.80", "O1 | 0.36 -1.99 -0.98 | -0.12 -0.05 -0.03 | 0.00 0.03 | -1.48 -1.54", "O2 | -0.84 -1.23 1.66 | 0.06 -0.18 0.03 | 0.00 0.03 | -1.49 -1.55", "O3 | 2.00 -0.32 1.07 | 0.00 0.09 0.02 | 0.00 0.01 | -1.50 -1.53", "O4 | -2.12 2.32 -0.77 | 0.04 0.04 -0.09 | 0.00 0.02 | -1.68 -1.69", "O5 | -0.31 1.80 -2.62 | -0.09 0.01 -0.10 | 0.00 0.02 | -1.69 -1.69"]}, "curves_in_HSE06": {"columns": "x | Q in u½Å | the cell's energy in eV above its own minimum, of Hf_Si–v_O(0) | of Hf_Si–v_O(-1). Brackets mark a point that the curve leaves out, as one charge's electrons are changing their state there or before it, and a dash one that wasn't obtained.", "points": ["-1.99 | -4.48 | 2.594 | –", "-1.45 | -3.25 | 1.394 | –", "-0.94 | -2.11 | 0.594 | –", "-0.45 | -1.01 | 0.137 | (1.243)", "0.00 | 0.00 | 0.000 | 0.686", "0.25 | 0.56 | 0.044 | 0.395", "0.50 | 1.13 | 0.176 | 0.178", "0.75 | 1.69 | 0.399 | 0.045", "1.00 | 2.25 | 0.713 | 0.000", "1.44 | 3.25 | 1.493 | 0.145", "1.90 | 4.27 | 2.601 | 0.604", "2.36 | 5.32 | 4.041 | 1.401", "2.85 | 6.42 | 5.889 | 2.599"]}, "host_crystal": {"primitive_cell_Å": ["4.9192 0.0000 0.0000", "-2.4596 4.2602 0.0000", "0.0000 0.0000 5.4160"], "supercell_matrix": [[-2, 1, 0], [-2, -3, 0], [2, 1, 2]], "nearest_image_Å": 13, "means_over_directions_in_r²SCAN": {"optical_permittivity": 2.4, "static_permittivity": 4.5, "mean_longitudinal_optical_phonon_meV": 124}, "masses_of_one_band_and_valley_in_HSE06": {"electron": {"density_of_states": 0.49, "harmonic_mean": 0.49}, "hole": {"density_of_states": 4.2, "harmonic_mean": 3.0}}}, "notes_on_the_results": {"notes_with_values_in_HSE06_unless_they_name_another_method": ["The search for starts, in HSE06 or r²SCAN, met a state well under its own lowest Hf_Si–v_O(-1), at this charge or another, in which the host had rearranged further or another defect had formed. That state wasn't taken as a start.", "A level that involves a strongly relaxed state can depend on the cell. "]}, "run_times": ["HSE06 relaxation and search for lower electronic states in our DFT code, 2 runs (143 atoms): 17 to 31 s each on one H200.", "HSE06 relaxation and search for lower electronic states in our DFT code (143 atoms): 20 s on one H100.", "HSE06 in our DFT code: both charges' relaxations, the points of both curves, and the searches for lower electronic states (143 atoms): 124 s on one H200.", "HSE06 relaxation of the perfect supercell, and band edges in the primitive cell, in our DFT code (144 atoms): 15 s on one H200.", "HSE06 electron–phonon couplings with the band edges in our DFT code (143 atoms): 102 s on one H200.", "DD-r²SCAN in our DFT code: both charges' relaxations, the points of both curves, and the searches for lower electronic states (143 atoms): 212 s on one H200.", "DD-r²SCAN relaxation of the perfect supercell, and band edges in the primitive cell, in our DFT code (144 atoms): 14 s on one H200.", "HISS in our DFT code: both charges' relaxations, the points of both curves, and the searches for lower electronic states (143 atoms): 173 s on one H200.", "HISS relaxation of the perfect supercell, and band edges in the primitive cell, in our DFT code (144 atoms): 24 s on one H200.", "r²SCAN in our DFT code: both charges' relaxations, the points of both curves, and the searches for lower electronic states (143 atoms): 399 s on 32 vCPUs (AMD EPYC).", "r²SCAN relaxation of the perfect supercell, and band edges in the primitive cell, in our DFT code (144 atoms): 10 s on 32 vCPUs (AMD EPYC)."]}